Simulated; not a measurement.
{"formula": "RhSn4", "space_group": "P3_121", "property": "surface energy and work function", "of": {"face": "(0 0 0 1)", "terminations": ["Sn, with Rh at 0.59 Å beneath it as cut", "2 Sn, with Sn at 0.86 Å beneath it as cut"]}, "method": {"name": "r²SCAN on a slab", "program": "dft", "known_error": "In our r²SCAN tests, work functions were 0.2 eV too low on average and up to 0.7 (37 faces of 16 crystals), and five elements' mean surface energies within 21% of measurement; compounds' are untested."}, "notes": ["The surface stress is rough: in our test on one face of a metal, it went from 0.8 to 1.9 N/m with the mesh and the thickness.", "The cut breaks 17.3 Sn–Sn (3.00 to 3.37 Å) and 9.9 Rh–Sn (2.73 to 2.85 Å) bonds per nm², for the two new faces together.", "The slab's two sides differ, so its energy and stress are their means, and any pair of numbers is in the order of the terminations.", "The slab is bare and stoichiometric. A learned potential (PET-OMat) chose its cut and starting positions, from which r²SCAN relaxed it, with its middle held. A reconstruction may have been missed, and no other thickness was tried.", "The values leave out spin–orbit coupling.", "The remaining notes are on the crystal's structure and ground state.", "r²SCAN puts grey tin, the reference for Sn, about 0.1 eV per atom too far below white tin, the metal (against the real difference in Mehl et al., arXiv:2010.07168). So a metal's formation energy can be about 0.1 eV too high for each Sn atom, as our fit to measured intermetallics also finds, with a wide scatter. That changes its energy above the hull only where elemental Sn is a competing phase."], "values": {"mean_surface_energy_J_per_m2": 0.87, "work_function_eV": [4.41, 4.47], "mean_tensile_surface_stress_averaged_over_directions_N_per_m": 0.7, "outer_atoms_move_out_from_slab_middle_A": [{"Sn": -0.02}, {"Sn": 0.07}]}, "structure": {"cell": {"a": 6.833, "c": 8.653}, "sites": [["Rh", "3a", 0.3113, 0, "1/3"], ["Sn", "3b", 0.0828, 0, "5/6"], ["Sn", "3b", 0.627, 0, "5/6"], ["Sn", "6c", 0.2371, 0.497, 0.9322]], "relaxed_in": "r²SCAN", "starting_structure": "a calculated one from the Materials Cloud three-dimensional crystals database, as copied in the data set Massive Atomic Diversity", "slab": {"atoms": 30, "thickness_A": 17.3, "surface_cell": {"a": 6.83, "b": 6.83, "gamma": 120.0}}}, "ground_state": {"method": "r²SCAN", "program": "dft", "energy_above_hull_meV_per_atom": 25, "magnetic_order": "none"}, "notes_on_the_results": {"notes": ["Another cut of this face gives 0.86 J/m²."]}, "run_times": {"this_property": ["The learned potential PET-OMat, first guess at the structure, which DFT may not use (15 atoms): 10 s on 4 vCPUs (AMD EPYC).", "The learned potential PET-OMat, screening and relaxations of candidate slabs, 3 runs (at most 112 atoms): from 55 s (1 face) to 3.5 min (12 faces) on 16 vCPUs (AMD EPYC), summing to 6.0 min.", "r²SCAN relaxation in a fixed cell, 6 runs (cell with vacuum): from 8.8 min (30 atoms, 30 k-points, 10 steps) to 4.7 h (90 atoms, 12 k-points, 14 steps) on 16 vCPUs (AMD EPYC), summing to 6.6 h.", "r²SCAN single point, 11 runs: from 19 s (15 atoms, 8×8×8 k-mesh) to 19 min (60 atoms, 32 k-points, cell with vacuum) on 16 vCPUs, summing to 53 min.", "r²SCAN single point (90 atoms, 20 k-points, cell with vacuum): 18 min on 32 vCPUs (AMD EPYC).", "Together these used 131 vCPU-hours.", "These runs were for 6 cuts of its faces together."]}}